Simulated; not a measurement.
{"formula": "CaGaGe", "space_group": "P6_3/mmc", "property": "Seebeck coefficient against doping and temperature", "of": {"carriers": "electrons"}, "method": {"name": "Boltzmann equation at a constant relaxation time, on HSE06's bands with spin–orbit coupling, as our own script fitted them to its levels and r²SCAN's", "program": "The DFT code and BoltzTraP2 26.3.1", "known_error": "In our tests on five undoped semimetals at 300 K, it had the wrong sign in two, and missed the measured coefficients by 8 to 79 μV/K, while it gave another, Fe₂VAl, a false gap of about 1 eV. In later tests with the DFT code on ScAs and WSi₂, whose bands overlap by over 1 eV, it had the right signs, and missed their small coefficients by up to 7 μV/K. Our only test on a doped crystal whose bands overlap by over 0.1 eV in r²SCAN was Cu₃SbSe₄, which is really a semiconductor, and there it missed measured coefficients by up to 370 μV/K. Our checks add no k-points between the lines that a note describes, so a value can occasionally be off by several times what they show, above all where many bands cross near an edge, as in a supercell."}, "notes": ["Each mass is that of one parabolic band with as many electrons and the same conductivity or Seebeck coefficient. Those are of the electrons alone, and count the undoped crystal's own among them.", "The values without an axis are for grains of all orientations side by side.", "While one sign of carrier conducts, the coefficient depends on how the relaxation time changes with energy, and not on its length. The second set of values has scattering in proportion to the density of states, which in doped crystals missed measurements by more, nearly always falling short, and sometimes had the wrong sign. Among undoped semimetals it had the measured sign in CoSi, NbP, NbAs, TaAs and ScAs, but on r²SCAN's bands not in Fe₂VAl.", "Doping only moves the Fermi level in the static crystal's bands, which is crude at 10²¹ per cm³. Phonon drag and polarons are left out, and whether the crystal can be so doped or so heated isn't calculated."], "caution": "Some of these results are doubtful; see the notes after them.", "values": {"net_doping_per_cm3": [1e+18, 1e+19, 1e+20, 1e+21], "seebeck_coefficient_microvolt_per_K": {"300 K": [-16, -16, -17, -22], "600 K": [-32, -32, -33, -36], "900 K": [-43, -43, -44, -47]}, "seebeck_coefficient_with_scattering_by_density_of_states_microvolt_per_K": {"300 K": [23, 23, 21, -16], "600 K": [null, null, 21, -12], "900 K": [19, 19, 17, -8]}, "seebeck_coefficient_by_axis_microvolt_per_K": {"a": {"300 K": [-17, -17, -19, -29], "600 K": [-34, -35, -37, -49], "900 K": [-47, -47, -50, -62]}, "c": {"300 K": [null, null, null, null], "600 K": [null, null, null, null], "900 K": [-39, -39, -39, -32]}}, "conductivity_over_relaxation_time_1e18_per_ohm_m_s": {"300 K": [null, null, null, 130], "600 K": [100, 100, 110, 130], "900 K": [100, 100, 110, 130]}, "conductivity_over_relaxation_time_by_axis_1e18_per_ohm_m_s": {"a": {"300 K": [66, 66, 68, 90], "600 K": [69, 70, 71, 94], "900 K": [74, 74, 76, 98]}, "c": {"300 K": [null, null, null, null], "600 K": [null, null, null, 210], "900 K": [170, 170, 170, 200]}}, "undoped_seebeck_coefficient_microvolt_per_K": {"300 K": -16, "600 K": -32, "900 K": -43}, "undoped_seebeck_coefficient_with_scattering_by_density_of_states_microvolt_per_K": {"300 K": 23, "600 K": null, "900 K": 19}, "undoped_seebeck_coefficient_by_axis_microvolt_per_K": {"a": {"300 K": -17, "600 K": -34, "900 K": -47}, "c": {"300 K": null, "600 K": null, "900 K": -39}}, "undoped_conductivity_over_relaxation_time_1e18_per_ohm_m_s": {"300 K": null, "600 K": 100, "900 K": 100}, "undoped_conductivity_over_relaxation_time_by_axis_1e18_per_ohm_m_s": {"a": {"300 K": 66, "600 K": 69, "900 K": 74}, "c": {"300 K": null, "600 K": null, "900 K": 170}}, "undoped_carriers_of_each_sign_per_cm3": {"300 K": 7.8e+20, "600 K": 8.1e+20, "900 K": 8.7e+20}, "fermi_level_above_the_conduction_band_bottom_eV": {"300 K": [0.3, 0.3, 0.31, 0.39], "600 K": [0.29, 0.29, 0.3, 0.39], "900 K": [0.27, 0.27, 0.29, 0.38]}, "conductivity_mass_in_electron_masses": {"300 K": [null, null, null, 0.56], "600 K": [0.49, 0.49, 0.5, 0.56], "900 K": [0.51, 0.51, 0.52, 0.57]}, "seebeck_mass_in_electron_masses": {"300 K": [1.4, 1.4, 1.5, 1.8], "600 K": [1.4, 1.4, 1.4, 1.7], "900 K": [1.4, 1.4, 1.4, 1.5]}, "highest_power_factor_over_relaxation_time_1e10_W_per_m_K2_s": {"300 K": null, "600 K": null, "900 K": 29}, "doping_at_that_power_factor_per_cm3": {"300 K": null, "600 K": null, "900 K": 1e+21}, "seebeck_coefficient_at_that_power_factor_microvolt_per_K": {"300 K": null, "600 K": null, "900 K": -47}, "overlap_of_these_bands_eV": 1.19}, "structure": {"cell": {"a": 4.186, "c": 17.503}, "sites": [["Ca", "2a", 0, 0, 0], ["Ca", "2b", 0, 0, 0.25], ["Ga", "4f", "1/3", "2/3", 0.152], ["Ge", "4f", "1/3", "2/3", 0.6113]], "relaxed_in": "r²SCAN", "starting_structure": "a measured one from the Crystallography Open Database"}, "ground_state": {"method": "r²SCAN", "program": "dft", "energy_above_hull_meV_per_atom": 0, "magnetic_order": "none"}, "notes_on_the_results": {"notes": ["The bands are r²SCAN's, corrected by a fit to HSE06's own levels at 34 k-points. Near the edges the fit misses a point that is left out of it by about 7 meV, on average.", "The bands have an overlap of 1.19 eV. A narrow gap or an overlap can change much with the method, and these results with it. HSE06 was made self-consistent on a thin k-mesh, which can widen a narrow gap by about 0.05 eV.", "The sums count the calculated bands' states within 1.2 eV of the band edges, with BoltzTraP2's limit on the Fermi function's argument (fd._FD_XMAX) set to 60. For the second set, our script finds the mean squared velocity at each energy in bins of 0.005 meV, on up to eight randomly shifted k-meshes.", "BoltzTraP2 interpolated the bands from 2,385 k-points that symmetry leaves distinct, and misses further points in and around the overlap by about 1 meV. The crystal's lattice planes lie up to 17.5 Å apart, so each k-point near a band edge was put on a line of 12 across the zone, at right angles to those planes. As a check, the sums were repeated with lines of half as many, and with a Fourier series that is smoother from one line to the next, and on a coarser mesh of the interpolated bands, each time with other random shifts. That changes the given tables of Seebeck coefficients and conductivities by 5% or less, with a coefficient's size taken as at least 86 μV/K and at most 500. Any that it changes by over 5%, or doesn't give, is null, as is an axis's coefficient wherever its conductivity is. So is any mass or power factor that rests on one, or itself changes by over 10%, or whose best doping isn't settled.", "If the real crystal has a gap, even HSE06 may leave it too narrow or closed, since the structure was relaxed without one, which can move the bonds that set it.", "The undoped crystal's own electrons and holes change the coefficient by 10 μV/K or more up to 10²¹ per cm³ at 300 K, up to 10²¹ at 600 K and up to 10²¹ at 900 K, and the second set's often at heavier doping and lower temperature too. Those values hang on the overlap, and on giving electrons and holes the same relaxation time.", "The undoped values hang on the overlap, and the coefficient above all on the assumption that electrons and holes have the same relaxation time. At 300 and 900 K the two sets disagree even in its sign, so the bands alone don't settle it.", "The highest power factor is sought among the dopings of 10¹⁷ to 10²¹ per cm³ that give the coefficient the carriers' own sign, and leave the Fermi level within 0.5 eV of the overlap. At 900 K it is still rising at one of those limits. At 900 K its coefficient is under 100 μV/K in size, so the carriers' own conduction of heat would leave a poor thermoelectric.", "The remaining notes are on the crystal's structure and ground state.", "Learned potentials relaxed some other structures of this formula and put them higher, and DFT didn't calculate them, so one may still be lower."]}, "run_times": {"this_property": ["r²SCAN+SOC single point with band energies, 32 runs (12 atoms, 300 k-points): from 16 s (bands at 4 k-points) to 1.9 min (bands at 93 k-points) on 16 vCPUs, summing to 36 min.", "Gaussian-process model of a hybrid's correction to the bands, 3 runs: 1 to 2 s each on 4 vCPUs (AMD EPYC), summing to 5 s.", "HSE06+SOC single point with band energies, 2 runs (12 atoms, 16 k-points, light settings): 10 min (bands at 12 k-points) and 17 min (bands at 18 k-points) on 16 vCPUs (AMD EPYC).", "BoltzTraP2, band interpolation and Boltzmann transport, 4 runs (12 atoms, 20 bands): from 98 s to 3.5 min (both of those: 2,385 irreducible k-points) on 4 vCPUs (AMD EPYC), summing to 11 min.", "Together these used 18 vCPU-hours."]}}